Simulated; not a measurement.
{"formula": "Ga3AlP4", "space_group": "P-43m", "property": "a dopant's or impurity's charge states, levels and formation energy", "of": {"defect": "B on Ga's site"}, "series": ["Guests on Ga's site in Ga3AlP4 (P-43m)", "B on Ga's site in different crystals"], "results": {"r²SCAN": {"method": {"name": "r²SCAN supercell at one k-point, searched from several starting structures in PBEsol, corrected for its size, and set against HSE06's band edges, with the energies of the states that are stable or nearly so from a larger supercell of 96 atoms", "program": "VASP 6.6.1 for the supercells and the alignment of the band edges, and our DFT code for the host's permittivities, gap in HSE06 and competing phases, with our own scripts for the search, the relaxations and the size correction", "known_error": "As it's run here, against 16 measured levels of s and p elements on a site (12 in Si or Ge), this method was 0.09 eV off on average, or 7% of the gap (34% at worst), where guessing mid-gap is 31% off. That passed our mark. It gave no value for 2 more. The tests of the method as it's run here weren't blind: the calculation, and our rules for which values count, were refined after results on those cases had been seen, though nothing was fitted to them. Formation energies were checked only for 8 interstitial 3d metals in Si, and were 0.43 eV (16%) from measured ones on average, and mostly too low.", "formation_energies": "They are VASP's, all raised by 0.01 eV, which is our DFT code's difference from it on single points at a charge of 0, each with its own elements. That is because VASP's PAW files here are lighter."}, "values": {"host_band_gap_in_HSE06_eV": 2.29, "stable_charges": [0], "transition_levels": [], "formation_energy_with_fermi_level_at_valence_band_top_eV": {"0": 1.31}, "formation_energy_with_fermi_level_in_mid_gap_eV": 1.31, "growth_for_these_energies": {"favours_the_defect": "most", "chemical_potentials_from_elements_at_0_K_eV": {"B": -0.26, "Ga": -0.35}, "in_equilibrium_with": ["solid BP from the Materials Project", "solid GaP from the Materials Project"]}}, "bader_charges": {"method": "Bader's partition of r²SCAN's density in our DFT code, on VASP's structures and spins, in units of e. They are usually much smaller than formal charges.", "by_the_cell's_charge": {"0": {"guest": 0.56, "atom_that_it_replaces": 0.92, "nearest_neighbours": [{"element": "P", "count": 4, "mean_charge": -1.12, "in_the_perfect_crystal": -1.24}]}}}, "second_code": {"method": "Our DFT code repeated the stable states in r²SCAN as single points on VASP's structures and spins, with its own PAW files and its own energies of the elements. It then searched each for a lower electronic state, with the spin free and the atoms held. The structures, the band edges, any change in a larger supercell and any hydrogen-like estimate are taken from the first calculation, so those aren't checked.", "formation_energy_from_the_elements_in_mid_gap": {"VASP_eV": 1.39, "dft_eV": 1.4, "difference_as_percent": 0.6}, "search_by_charge": {"0": "It found no state more than 0.05 eV lower."}}}, "HSE06": {"method": {"name": "HSE06 supercell at one k-point, with the atoms relaxed from where r²SCAN left them after a search in PBEsol, and corrected for its size, with r²SCAN's changes of energy in a larger supercell of 96 atoms", "program": "Our DFT code, after the semilocal runs in VASP 6.6.1, with our own scripts for the search, the relaxations and the size correction", "known_error": "As it's run here, against 18 measured levels of s and p elements on a site (13 in Si or Ge), this method was 0.08 eV off on average, or 9% of the gap (36% at worst), and mostly too high, where guessing mid-gap is 32% off. That passed our mark. The tests of the method as it's run here weren't blind: the calculation, and our rules for which values count, were refined after results on those cases had been seen, though nothing was fitted to them."}, "values": {"host_band_gap_eV": 2.29, "stable_charges": [0], "transition_levels": []}}, "DD-RSH-CAM": {"method": {"name": "DD-RSH-CAM supercell at one k-point, with the atoms relaxed from where r²SCAN left them after a search in PBEsol, and corrected for its size, with r²SCAN's changes of energy in a larger supercell of 96 atoms", "program": "Our DFT code, after the semilocal runs in VASP 6.6.1, with our own scripts for the search, the relaxations and the size correction", "known_error": "As it's run here, against 16 measured levels of s and p elements on a site (13 in Si or Ge), this method was 0.10 eV off on average, or 10% of the gap (42% at worst), and mostly too high, where guessing mid-gap is 31% off. That passed our mark. It gave no value for 2 more. The tests of the method as it's run here weren't blind: the calculation, and our rules for which values count, were refined after results on those cases had been seen, though nothing was fitted to them."}, "values": {"host_band_gap_eV": 2.37, "stable_charges": [0], "transition_levels": []}}}, "agreement": "The functionals r²SCAN, HSE06 and DD-RSH-CAM agree that this defect stays neutral, with no donor or acceptor level. These results aren't independent: the hybrids start from r²SCAN's structures and spins, or from each other's, and try no other charge, and r²SCAN takes HSE06's band edges.", "formation_energy_from_the_elements_in_mid_gap": {"about": "The guest comes from its element at 0 K, and any atom that it replaces returns to its own, so no compound limits their chemical potentials. The Fermi level is in the middle of HSE06's gap, and each method has its own lowest charge there. The elements have r²SCAN's structures and magnetic orders in each method, but for weak moments and moves worth under 0.05 eV, and any change that r²SCAN found in a larger supercell is added in each. Unless it's noted otherwise, the r²SCAN and rev-vdW-DF2 values are VASP's, shifted by our DFT code's difference from it on single points in r²SCAN. The HSE06 value comes from the same code and supercells as its levels, with no dispersion forces. The rev-vdW-DF2 value comes from single points in VASP on r²SCAN's structures and spins, at each charge within 0.5 eV of the lowest in r²SCAN. HSE06's and rev-vdW-DF2's formation energies haven't been checked against measurements.", "r²SCAN": {"program": "VASP, shifted towards our DFT code", "charge": 0, "energy_eV": 1.4}, "HSE06": {"program": "our DFT code", "charge": 0, "energy_eV": 1.37, "by_charge_with_fermi_level_at_valence_band_top_eV": {"0": 1.37}}, "rev-vdW-DF2": {"program": "VASP, shifted towards our DFT code", "charge": 0, "energy_eV": 1.04}, "agreement": {"on_the_sign": "they agree", "spread_eV": 0.36, "spread_as_percent_of_the_mean_size": 28}}, "explaining_quantities": {"about": "These are for the first supercell, and the charges that came out stable, except those whose energy is only an estimate. Each functional relaxes from the last one's structure, and stops once it's predicted to gain under 8 meV more (16 in r²SCAN, after its first step), so distances may be a few hundredths of an Å off its own minimum, or still the last one's. One k-point can split bonds that should be equal, by as much as 6% for a soft centre in a narrow gap, and so a splitting of that size doesn't show a real distortion. A guest's move off its site may be false too. Orbitals are Kohn–Sham ones at the supercell's one k-point, which misses the band edges, and count from that functional's own valence-band top with no correction for the cell's charge, so they aren't transition levels. The nearest atoms needn't all be bonded.", "host_band_edges_on_r²SCAN's_structure_with_the_mean_potentials_aligned": {"r²SCAN": {"valence_band_top_eV": 0.0, "conduction_band_bottom_eV": 1.89}, "HSE06": {"valence_band_top_eV": -0.26, "conduction_band_bottom_eV": 2.03}}, "host_static_permittivity_in_r²SCAN_principal_values": [10.9, 10.9, 10.9], "r²SCAN": {"moments_and_shares": "within VASP's atomic spheres", "nearest_atoms_of_the_replaced_atom_Å": {"P": [2.36, 2.36, 2.36, 2.36]}, "by_charge": {"0": {"nearest_atoms_Å": {"P": [2.06, 2.06, 2.06, 2.07]}, "guest_off_its_site_Å": 0.01, "largest_move_of_a_host_atom_Å": 0.31, "the_cell's_moment_μB": 0, "highest_filled_orbital": {"eV": -0.57, "percent_on_the_guest": 0}, "lowest_empty_orbital": {"eV": 2.08, "percent_on_the_guest": 2}}}}, "HSE06": {"moments_and_shares": "Hirshfeld's and Voronoi's, in our DFT code", "nearest_atoms_of_the_replaced_atom_Å": {"P": [2.36, 2.36, 2.36, 2.36]}, "by_charge": {"0": {"no_atom_moved_in_this_functional": true, "nearest_atoms_Å": {"P": [2.06, 2.06, 2.06, 2.07]}, "guest_off_its_site_Å": 0.01, "largest_move_of_a_host_atom_Å": 0.31, "the_cell's_moment_μB": 0, "highest_filled_orbital": {"eV": -0.59, "percent_on_the_guest": 0}, "lowest_empty_orbital": {"eV": 2.52, "percent_on_the_guest": 2}}}}, "DD-RSH-CAM": {"moments_and_shares": "Hirshfeld's and Voronoi's, in our DFT code", "nearest_atoms_of_the_replaced_atom_Å": {"P": [2.37, 2.37, 2.37, 2.37]}, "by_charge": {"0": {"nearest_atoms_Å": {"P": [2.06, 2.06, 2.06, 2.07]}, "guest_off_its_site_Å": 0.01, "largest_move_of_a_host_atom_Å": 0.31, "the_cell's_moment_μB": 0, "highest_filled_orbital": {"eV": -0.57, "percent_on_the_guest": 0}, "lowest_empty_orbital": {"eV": 2.64, "percent_on_the_guest": 2}}}}}, "structure": {"host": {"relaxed_in": "r²SCAN", "relaxed_by": "our DFT code", "cell": {"a": 5.459}, "sites": [["Ga", "3c", 0, 0.5, 0.5], ["Al", "1a", 0, 0, 0], ["P", "4e", 0.25, 0.25, 0.25]], "starting_structure": "an ordered model of a disordered alloy, made by putting other elements into a structure from the Materials Project or the Crystallography Open Database and relaxing it with the learned potential PET-OMat"}, "defect_in_r²SCAN": {"supercell_vectors_Å": [[-5.459, -5.459, 5.459], [-5.459, 5.459, 5.459], [-5.459, 0.0, -10.919]], "the_16_nearest_atoms_from_the_guest_by_charge_Å": {"0": [["P", -1.18, -1.19, 1.19], ["P", -1.18, 1.19, -1.2], ["P", 1.18, 1.19, 1.19], ["P", 1.19, -1.19, -1.2], ["Ga", -2.67, 2.66, 0.01], ["Ga", 2.67, 2.66, -0.02], ["Ga", 2.67, -0.02, 2.66], ["Ga", 2.66, -2.67, 0.0], ["Ga", -2.66, -2.67, -0.01], ["Ga", -2.67, -0.01, -2.67], ["Al", -0.02, 2.66, 2.68], ["Al", 0.01, -2.67, 2.67], ["Al", 0.02, 2.66, -2.68], ["Ga", -2.67, 0.01, 2.68], ["Al", -0.01, -2.68, -2.68], ["Ga", 2.67, 0.01, -2.69]]}}}, "notes": {"on all the methods": ["Charges from +2 to −2 were calculated, in a supercell of 48 atoms whose images lie 9.5 Å apart. There, at one mean-value k-point, away from Γ, VASP relaxed 21 defect structures with PBEsol, and then, with r²SCAN, the best at each charge that the defect held. A relaxation stops, often at its first step in the second functional, once it is predicted to gain under 4 meV more in the first or 8 meV in the second (16 after its first step), and that gain is counted. One that runs out of steps may have up to 50 meV left. The size correction (after Kumagai and Oba) uses a static permittivity of 10.9. Of the structures in PBEsol, 4 began from random distortions, at a charge of 0. Where PBEsol left other forms near the best there, the lowest few were relaxed in r²SCAN too. That stage found no clearly lower state that is counted.", "An electron that might trap itself beside it wasn't sought.", "Only the nearest neighbours are listed, so longer bonds may be left out.", "Every value leaves out spin–orbit coupling, which in r²SCAN narrows the host's gap by 0.02 eV (1%).", "The host was relaxed with its symmetry kept. On a coarser k-mesh that both codes took, VASP's gap with the supercell's PAW files differs from our DFT code's in HSE06 by +0.000 eV (+0.0%), and in DD-RSH-CAM by +0.007 eV (+0.3%).", "DD-RSH-CAM's share of exact exchange comes from the electronic permittivity in r²SCAN, and wasn't made self-consistent. Fitted to the screening in the random-phase approximation on r²SCAN's bands, its inverse range is 1.25 Å⁻¹.", "The search can still miss a lower structure. In 91 settled defects of a random sample, twelve further random starting structures at each charge that they held lowered the least energy at some Fermi level by over 0.1 eV in 11, in r²SCAN's first supercell. The median of those falls was 0.4 eV (17% of the gap), and the largest 1.9 eV. Counting unstable charges too, 27 of 424 states fell by over 0.1 eV. This record's values include no such further random structures.", "To scale any error here, 0.1 eV is 4.4% of this crystal's gap in HSE06. The tests and other runs of ours that the methods' notes cite mostly used earlier builds of the programs."], "on r²SCAN": ["Aligned by the mean electrostatic potential, HSE06's valence-band top lies 0.26 eV below r²SCAN's, and its conduction-band bottom 0.14 eV above r²SCAN's, whose gap is 1.89 eV with the supercell's settings. Unless it is said below, a deep level stays put while those edges move, so its depth changes by that edge's shift.", "With r²SCAN, VASP also relaxed the states that are stable or nearly so in a larger supercell, of 96 atoms whose images lie 13.4 Å apart, and corrected them likewise. That changed their energies by +0.03 eV at 0. The results include those changes, while the structures are the first cell's. Any other charge takes the change of the nearest one that was repeated. Counting from the valence-band top, the first cell alone gave no level in the gap.", "The defect is neutral at every Fermi level, with no level in the gap.", "At a charge of 0, it has 4 P at 2.06 Å, where Ga had 4 P at 2.36 Å.", "These energies put the crystal 3 meV per atom above its competing phases of other formulas, which is within the functional's error, so it is taken as level with them, which narrows the chemical potentials' range or fixes them.", "With the Fermi level at the valence-band top, the formation energy is 2.53 eV at a charge of +2. By these runs that charge is never stable, and in a larger cell the defect may not keep it.", "The chemical potentials rest on energies at 0 K in r²SCAN, by our DFT code, of the elements, the host and any competing phases, each relaxed within its symmetry and searched for lower magnetic states in small cells. Those phases were picked from lists of known and predicted crystals by earlier calculations and learned potentials' estimates, so one may have been missed. Unmeasured cells that seem to be only the host with a little of the guest weren't counted.", "The formation energy depends only on the difference between the two chemical potentials, and other pairs may give the same."], "on HSE06": ["Our DFT code then relaxed the perfect cell and two of the defect's structures in HSE06, on the same lattice. The perfect cell's atoms hardly moved. The valence-band top and the gap of 2.29 eV are HSE06's by our DFT code for the crystal's own cell, whose atoms were relaxed likewise, but on a k-mesh and with its symmetry kept. That hardly changed the gap.", "At each structure's end our DFT code searched for a lower electronic state, with the net spin free. The atoms were held in that search, so it can miss a state that is lower only once they have moved. For the states that count it found none more than 0.03 eV lower.", "With r²SCAN, VASP also relaxed the states that are stable or nearly so in a larger supercell, of 96 atoms whose images lie 13.4 Å apart, and corrected them likewise. That changed their energies by +0.03 eV at 0. HSE06 wasn't run in that cell, and its energies at those charges are given the same changes. Any other charge takes the change of the nearest one that was repeated.", "The defect is neutral at every Fermi level, with no level found in the gap. No positive state was found to be stable in the gap. No negative state was found to be stable in the gap.", "Counting from the valence-band top, the study from r²SCAN's energies, in the same gap, has no level in the gap.", "At a charge of 0, it has 4 P at 2.06 Å, where Ga had 4 P at 2.36 Å.", "The defect's own relaxation in HSE06 gained 0.01 eV at +2 and 0.00 eV at 0."], "on DD-RSH-CAM": ["Our DFT code then relaxed the perfect cell and two of the defect's structures in DD-RSH-CAM, on the same lattice. The perfect cell's atoms moved by up to 0.01 Å, which gained 0.01 eV, and the defect's structures were given the same moves beforehand. The valence-band top and the gap of 2.38 eV are DD-RSH-CAM's by our DFT code for the crystal's own cell, whose atoms were relaxed likewise, but on a k-mesh and with its symmetry kept. That widened the gap by 0.01 eV. DD-RSH-CAM's share of exact exchange falls from 100% at short range to 11% at long range, which is the inverse of the crystal's electronic permittivity, and is half way between at 0.4 Å.", "At each structure's end our DFT code searched for a lower electronic state, with the net spin free. The atoms were held in that search, so it can miss a state that is lower only once they have moved. For the states that count it found none more than 0.03 eV lower.", "With r²SCAN, VASP also relaxed the states that are stable or nearly so in a larger supercell, of 96 atoms whose images lie 13.4 Å apart, and corrected them likewise. That changed their energies by +0.03 eV at 0. DD-RSH-CAM wasn't run in that cell, and its energies at those charges are given the same changes. Any other charge takes the change of the nearest one that was repeated.", "The defect is neutral at every Fermi level, with no level found in the gap. No positive state was found to be stable in the gap. No negative state was found to be stable in the gap.", "Counting from the valence-band top, the study from r²SCAN's energies, in HSE06's gap of 2.3 eV, has no level in the gap.", "At a charge of 0, it has 4 P at 2.06 Å, where Ga had 4 P at 2.37 Å.", "The defect's own relaxation in DD-RSH-CAM gained 0.01 eV at +2 and 0.01 eV at 0."]}, "run_times": ["HSE06 single point, with a search for lower states, in our DFT code (48 atoms): 96 s on 8 vCPUs (AMD EPYC).", "HSE06 relaxation, with a search for lower states, in our DFT code, 3 runs (48 atoms): 35 to 140 s each on 8 vCPUs (AMD EPYC).", "HSE06 band edges of the host in our DFT code (8 atoms): 6 s on 16 vCPUs (AMD EPYC).", "HSE06 relaxation of the host's own cell in our DFT code (8 atoms): 9 s on 8 vCPUs (AMD EPYC).", "HSE06 band edges of the host in our DFT code (8 atoms): 7 s on 8 vCPUs (AMD EPYC).", "DD-RSH-CAM single point, with a search for lower states, in our DFT code (48 atoms): 88 s on 8 vCPUs (AMD EPYC).", "DD-RSH-CAM relaxation, with a search for lower states, in our DFT code, 3 runs (48 atoms): 55 to 150 s each on 8 vCPUs (AMD EPYC, Intel Xeon).", "DD-RSH-CAM band edges of the host in our DFT code (8 atoms): 7 s on 16 vCPUs (AMD EPYC).", "DD-RSH-CAM relaxation of the host's own cell in our DFT code (8 atoms): 35 s on 8 vCPUs (Intel Xeon).", "DD-RSH-CAM band edges of the host in our DFT code (8 atoms): 15 s on 8 vCPUs (AMD EPYC).", "HSE06 single point of a reference in our DFT code, 2 runs (4 to 12 atoms): 18 to 23 s each on 8 vCPUs (AMD EPYC).", "r²SCAN single point, with a search for lower states, in our DFT code, 2 runs (48 atoms): 28 to 35 s each on 8 vCPUs (AMD EPYC, Intel Xeon).", "r²SCAN single point of a reference in our DFT code, 2 runs (4 to 12 atoms): 5 to 6 s each on 8 vCPUs (AMD EPYC)."]}